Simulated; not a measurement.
{"formula": "ZrSi2O6", "space_group": "C2/c", "property": "point defect", "of": {"defect": "Al on Si's site"}, "method": {"name": "HSE06 supercell at one k-point, with the atoms held where r²SCAN left them after a search in PBEsol, and corrected for its size", "program": "VASP 6.6.1, with our DFT code for the band gap and the permittivities, and pydefect 0.10.1 for the correction", "known_error": "Only two deep acceptors' levels were checked, which were 0.06 and 0.13 eV deeper than measured; it binds localised holes less deeply than our study in r²SCAN, by up to 2 eV in the widest gaps."}, "notes": ["Charges from +3 to −1 were calculated, in a supercell of 72 atoms whose images lie 9.9 Å apart. There, at one mean-value k-point, away from Γ, VASP relaxed 17 defect structures with PBEsol, and then, with r²SCAN, the best at each charge that the defect held. A relaxation stops, often at its first step in the second functional, once it is predicted to gain under 4 meV more in the first or 8 meV in the second, and that gain is counted. One that runs out of steps may have up to 50 meV left. The size correction (after Kumagai and Oba) uses a static permittivity of 6.6 to 8.1 by axis.", "Only the nearest neighbours are listed, so longer bonds may be left out.", "The remaining notes are on the crystal's structure and ground state.", "The gap in r²SCAN is typically 20 to 30% too narrow, by our tests."], "caution": "Some of these results are doubtful; see the notes after them.", "values": {"host_band_gap_eV": 6.79, "stable_charges": null, "transition_levels": [{"charges": "+2/0", "above_valence_band_eV": null, "below_conduction_band_eV": null}, {"charges": "0/-1", "above_valence_band_eV": 0.97, "below_conduction_band_eV": 5.82}]}, "structure": {"cell": {"a": 9.901, "b": 9.202, "c": 5.373, "beta": 109.2}, "sites": [["Zr", "4e", 0, 0.1175, 0.25], ["Si", "8f", 0.2011, 0.4208, 0.2432], ["O", "8f", 0.1228, 0.0643, 0.6418], ["O", "8f", 0.1447, 0.2553, 0.2124], ["O", "8f", 0.1442, 0.4998, 0.9595]], "relaxed_in": "r²SCAN", "starting_structure": "a calculated one from the Alexandria database"}, "ground_state": {"method": "r²SCAN", "program": "our DFT code", "energy_above_hull_meV_per_atom": 58, "magnetic_order": "none"}, "notes_on_the_results": {"notes": ["VASP then ran HSE06 on three of the defect's structures and on the perfect cell, with the atoms held. Those are the states that were stable in r²SCAN or might become so, and the hybrid hasn't tested any other charge. The valence-band top is the perfect cell's highest level, moved by r²SCAN's step from its k-point to the true top, and the gap of 6.8 eV is HSE06's by our DFT code.", "As the Fermi level rises through the gap, the defect's charge seems to go from +2 to 0, then −1. (+2/0) isn't settled: at a charge of +1, a further electron may well be held like the one before it, but this method can't show by how much. Whatever that state's energy, the charges +2 and 0 cross 0.48 eV above the valence-band top and 6.30 eV below the conduction-band bottom. The charge of 0 may not be stable at all, since the state at a charge of +1 may lie lower. (0/−1) lies 0.97 eV above the valence-band top and 5.82 eV below the conduction-band bottom.", "Counting from the valence-band top, the study from r²SCAN's energies, in the same gap, has (0/−1) at 1.90 eV. That study's energy at a charge of 0 isn't plain r²SCAN's, whose self-interaction tends to spread a carrier. The trapped hole's energy is taken from its orbital, as calculated in the same structure without that carrier.", "At a charge of −1, it has 4 O at 1.71 to 1.79 Å, where Si had 4 O at 1.61 to 1.65 Å. At a charge of 0, with one unpaired electron and 71% of the atoms' spin on one O, it has 4 O at 1.70 to 1.84 Å, where Si had 4 O at 1.61 to 1.65 Å. At a charge of +2, with one unpaired electron and 91% of the atoms' spin on two O, it has 4 O at 1.68 to 1.89 Å, where Si had 4 O at 1.61 to 1.65 Å (of which 1 O is now 2.11 Å away), and lies 0.7 Å off the site, and one O atom has moved 1.2 Å off its site, and two O have formed a bond of 1.37 Å.", "At a charge of +2, HSE06 leaves a force of 1.5 eV/Å, net of any in the perfect cell, on an atom, so that state might gain up to some tenths of an eV by relaxing. With self-interaction taken out, the study in r²SCAN traps a hole 1.90 eV from the valence-band top, at a charge of 0. Methods can differ by half an eV or more on such a carrier, even on one structure.", "No starting structure put a second hole into the first one's distortion, so a state with two may lie lower than any here, which would deepen its level or add one.", "HSE06 often makes so wide a gap too narrow, by a few tenths of an eV or, in the widest, by over 2 eV, so levels may lie further from one edge or both than is given, and one just inside the true gap may be missed."]}, "run_times": {"this_property": ["Our DFT code, r²SCAN single point (18 atoms, 45 k-points): 8 s on 4 vCPUs (Intel Xeon 6975P-C).", "Our DFT code, HSE06 single point with band energies (18 atoms, 24 k-points, bands at 3 k-points): 52 s on 16 vCPUs (Intel Xeon).", "Our DFT code, r²SCAN single point with band energies (18 atoms, 90 k-points, bands at 4 k-points): 53 s on 4 vCPUs (AMD EPYC 7R43).", "Our DFT code, r²SCAN DFPT Γ-point phonons, permittivity and Born charges with their ground state (18 atoms, 45 k-points, further k-points of its own for the field's response): 26 s on 16 vCPUs (AMD EPYC).", "pydefect, finite-size charge corrections, 28 runs: 2 to 4 s each on 4 vCPUs, summing to 61 s.", "Its runs, timed or not, include those on the perfect crystal, and the semilocal search for the defect's structures."]}}